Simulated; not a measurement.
{"formula": "CaSn(H2PO2)6", "space_group": "R-3", "property": "electric field gradients and quadrupole couplings", "method": {"name": "r²SCAN+rVV10", "program": "dft", "known_error": "In our tests on 74 crystals, 83 quadrupole couplings of various elements lay typically 10% from the measured ones, and within 25% four times in five, though small ones can be far off."}, "notes": ["The gradients are for atoms at rest. Vzz is the tensor's principal value of largest size. A coupling is the size of eQVzz/h, for the isotope's tabulated quadrupole moment Q (Stone, IAEA, INDC(NDS)-0833, 2021). A site's number counts its element's sites in the structure's order.", "Spin–orbit coupling is left out, which can move the gradients at and beside Sn. In our tests it moved some heavy elements' by next to nothing, and Bi's in Bi₂Se₃ by over half.", "Our tests had no ²H. Where water or a CH₃, NH₃ or NH₄ group turns, a measured coupling is an average, and can be far smaller.", "The remaining notes are on the crystal's structure and ground state.", "The gap in r²SCAN+rVV10 is typically 20 to 30% too narrow, by our tests."], "structure": {"cell": {"a": 11.644, "c": 9.729}, "sites": [["Ca", "3a", 0, 0, 0], ["Sn", "3b", 0, 0, 0.5], ["H", "18f", 0.0071, 0.3636, 0.9445], ["H", "18f", 0.0375, 0.5123, 0.3157], ["P", "18f", 0.0332, 0.8121, 0.7174], ["O", "18f", 0.0496, 0.8691, 0.8585], ["O", "18f", 0.0581, 0.1654, 0.3819]], "relaxed_in": "r²SCAN+rVV10", "starting_structure": "a measured one from the Crystallography Open Database"}, "values": {"sites": {"Ca": {"Vzz_1e21_V_per_m2": -0.91, "asymmetry": 0.0, "isotope": "43Ca", "quadrupole_coupling_size_MHz": 0.893, "highest_NQR_line_MHz": 0.191}, "Sn": {"Vzz_1e21_V_per_m2": -1.47, "asymmetry": 0.0}, "H1": {"Vzz_1e21_V_per_m2": 1.68, "asymmetry": 0.02, "isotope": "2H", "quadrupole_coupling_size_MHz": 0.116, "highest_NQR_line_MHz": 0.088}, "H2": {"Vzz_1e21_V_per_m2": 1.7, "asymmetry": 0.03, "isotope": "2H", "quadrupole_coupling_size_MHz": 0.117, "highest_NQR_line_MHz": 0.089}, "P": {"Vzz_1e21_V_per_m2": 4.3, "asymmetry": 0.26}, "O1": {"Vzz_1e21_V_per_m2": 7.79, "asymmetry": 0.21, "Vzz_axis": "towards a neighbouring P", "isotope": "17O", "quadrupole_coupling_size_MHz": 4.82, "highest_NQR_line_MHz": 1.43}, "O2": {"Vzz_1e21_V_per_m2": 9.66, "asymmetry": 0.44, "Vzz_axis": "at 19° to its shortest bond (to P)", "isotope": "17O", "quadrupole_coupling_size_MHz": 5.98, "highest_NQR_line_MHz": 1.73}}}, "ground_state": {"method": "r²SCAN+rVV10", "program": "dft", "energy_above_hull_meV_per_atom": 63, "magnetic_order": "none"}, "notes_on_the_results": {"notes": ["By Löwdin's projections, O1's p orbital along the axis of Vzz holds 1.56 electrons, and the two across it 1.77 each on average; O2's p orbital along the axis of Vzz holds 1.52 electrons, and the two across it 1.79 each on average. These counts move charge from anions to cations, so they compare only between sites with like neighbours, and to about 0.03 electron. In our tests such counts followed large changes of a gradient, but not always those of about 10%."]}, "run_times": {"this_property": ["r²SCAN+rVV10 single point with electric field gradients (32 atoms, 100 k-points): 8 s on 16 vCPUs (AMD EPYC).", "r²SCAN+rVV10 single point (32 atoms, 100 k-points): 10 s on 16 vCPUs (AMD EPYC).", "Together these used 4.8 vCPU-minutes."]}}